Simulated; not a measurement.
{"formula": "Mg17GaAl11", "space_group": "Cm", "property": "surface energy and work function", "of": {"face": "(1 1 -1)", "terminations": ["half a plane of Mg, with 2 Al at 0.23 Å, Mg at 0.38 Å, 2 Mg at 0.60 Å, Mg at 0.82 Å and GaAl2 at 1.57 Å beneath it as cut", "half a plane of Mg, with 2 Mg at 1.53 Å, 2 Al at 1.74 Å, Mg at 1.91 Å, 2 Mg at 2.12 Å, Mg at 2.34 Å and 3 Al at 3.10 Å beneath it as cut"]}, "method": {"name": "r²SCAN on a slab", "program": "dft", "known_error": "In our r²SCAN tests, work functions were 0.2 eV too low on average and up to 0.7 (37 faces of 16 crystals), and five elements' mean surface energies within 21% of measurement; compounds' are untested."}, "notes": ["The surface stress is rough: in our test on one face of a metal, it went from 0.8 to 1.9 N/m with the mesh and the thickness.", "The cut leaves half of one plane on each side, and a face that ends in a whole plane can have very different values.", "The slab's two sides differ, so its energy and stress are their means, and any pair of numbers is in the order of the terminations.", "The slab is bare and stoichiometric. A learned potential (PET-OMat) chose its cut and starting positions, from which r²SCAN relaxed it, with its middle held. A reconstruction may have been missed, and no other thickness was tried."], "structure": {"cell": {"a": 10.451, "b": 14.769, "c": 9.056, "beta": 125.29}, "sites": [["Mg", "2a", 0, 0, 0], ["Mg", "2a", 0.0004, 0, 0.3446], ["Mg", "2a", 0.3174, 0, 0.0594], ["Mg", "2a", 0.3433, 0, 0.6863], ["Mg", "2a", 0.6037, 0, 0.6332], ["Mg", "4b", 0.0153, 0.3015, 0.6621], ["Mg", "4b", 0.0412, 0.3563, 0.3464], ["Mg", "4b", 0.1993, 0.1989, 0.0291], ["Mg", "4b", 0.3276, 0.327, 0.3456], ["Mg", "4b", 0.3423, 0.3421, 0.7424], ["Mg", "4b", 0.4453, 0.1572, 0.9481], ["Ga", "2a", 0.6307, 0, 0.1636], ["Al", "2a", 0.8127, 0, 0.5235], ["Al", "4b", 0.0927, 0.0927, 0.7114], ["Al", "4b", 0.1841, 0.1833, 0.531], ["Al", "4b", 0.2262, 0.4075, 0.9795], ["Al", "4b", 0.2764, 0.0907, 0.3443], ["Al", "4b", 0.4979, 0.3164, 0.1597]], "relaxed_in": "r²SCAN", "starting_structure": "a calculated one from the Materials Project", "slab": {"atoms": 58, "thickness_A": 14.8, "surface_cell": {"a": 9.05, "b": 9.05, "gamma": 109.5}}}, "values": {"mean_surface_energy_J_per_m2": 0.8, "work_function_eV": [3.8, 3.63], "mean_tensile_surface_stress_averaged_over_directions_N_per_m": 1.2, "outer_atoms_move_out_from_slab_middle_A": [{"Mg": -0.07}, {"Mg": -0.21}]}, "ground_state": {"method": "r²SCAN", "program": "dft", "energy_above_hull_meV_per_atom": 5, "magnetic_order": "none"}, "notes_on_the_results": {"notes": ["The cut breaks 20.7 Mg–Mg (3.03 to 3.54 Å), 19.4 Mg–Al (2.87 to 3.17 Å) and 2.6 Mg–Ga (2.84 to 3.15 Å) bonds per nm², for the two new faces together.", "Another cut of this face gives 0.71 J/m², as the mean of its two sides."]}, "run_times": {"this_property": ["The learned potential PET-OMat, first guess at the structure, which DFT may not use (29 atoms): 9 s on 4 vCPUs (Intel Xeon).", "The learned potential PET-OMat, screening and relaxations of candidate slabs, 3 runs (at most 112 atoms): from 52 s (1 face) to 3.0 min (12 faces) on 16 vCPUs, summing to 4.9 min.", "r²SCAN relaxation in a fixed cell, 6 runs (58 atoms, 16 k-points, cell with vacuum, 4 steps): 69 s to 2.4 min each on 16 vCPUs (Intel Xeon), summing to 11 min.", "r²SCAN single point, 9 runs: from 80 s (29 atoms, 324 k-points) to 2.8 min (58 atoms, 36 k-points, cell with vacuum) on 16 vCPUs (Intel Xeon), summing to 20 min.", "Together these used 9.5 vCPU-hours.", "These runs were for 6 cuts of its faces together."]}}